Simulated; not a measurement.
{"formula": "Ag2HgSeBr2", "space_group": "Cmc2_1", "property": "effective masses", "method": {"name": "r²SCAN+rVV10 without spin–orbit coupling or phonons, as the bare bands' conductivity masses, averaged over each edge's carriers at 300 K", "program": "The DFT code and BoltzTraP2 26.3.1", "known_error": "In our tests against HSE06 with spin–orbit coupling, r²SCAN's mean masses were 8% off for the electrons of 12 semiconductors and 13% off for the holes of nine, which were mostly too light."}, "notes": ["A carrier's mass is the harmonic mean over directions.", "The distance to the next band is the least at one k-point, among the states within 0.1 eV of the edge.", "Spin–orbit coupling on its heavy atoms can change the masses markedly.", "Coordinates of k are in the reciprocal axes of the conventional cell.", "The remaining notes are on the crystal's structure and ground state.", "r²SCAN+rVV10 puts Cu's and Ag's filled d levels too high, so such a compound's gap is typically 1 to 2 eV too narrow, and can close."], "caution": "The crystal's structure or ground state is in some doubt; see the notes after the results.", "values": {"electron_mass_mₑ": 0.29, "electron_masses_by_direction_mₑ": {"along c": 0.26, "along b": 0.26, "along a": 0.38}, "electron_density_of_states_mass_mₑ": 0.29, "effective_density_of_conduction_states_at_300_K_per_cm3": 3.9e+18, "conduction_bottom_at": "Γ", "distance_to_the_next_conduction_band_eV": 0.51, "hole_mass_mₑ": 1.7, "hole_masses_by_direction_mₑ": {"along b": 0.82, "along a": 2.5, "along c": 5.3}, "hole_density_of_states_mass_mₑ": 3.8, "effective_density_of_valence_states_at_300_K_per_cm3": 1.9e+20, "valence_top_at": "near k = (0, 0.58, 0)", "distance_to_the_next_valence_band_eV": 0.19}, "structure": {"cell": {"a": 15.195, "b": 6.411, "c": 6.526}, "sites": [["Ag", "8b", 0.1645, 0.1169, 0], ["Hg", "4a", 0, 0.4866, 0.3747], ["Se", "4a", 0, 0.2039, 0.1109], ["Br", "8b", 0.1694, 0.2931, 0.612]], "relaxed_in": "r²SCAN+rVV10", "starting_structure": "a calculated one, made by putting other elements into a structure from the Materials Project or the Crystallography Open Database and relaxing it with the learned potential PET-OMat"}, "ground_state": {"method": "r²SCAN+rVV10", "program": "dft", "energy_above_hull_meV_per_atom": 24, "magnetic_order": "none"}, "notes_on_the_results": {"notes": ["The remaining notes are on the crystal's structure and ground state.", "The crystal's relaxation moved far from the starting structure."]}, "run_times": {"this_property": ["r²SCAN+rVV10 single point with band energies, 6 runs (12 atoms, 36 k-points): from 10 s (bands at 79 k-points) to 61 s (bands at 216 k-points) on 16 vCPUs, summing to 3.6 min.", "BoltzTraP2, band interpolation and Boltzmann transport (12 atoms, 4 bands, 542 irreducible k-points): 10 s on 4 vCPUs (AMD EPYC).", "Together these used 58 vCPU-minutes."]}}